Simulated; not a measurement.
{"material": "amorphous SiO₂/largely crystalline HfO₂ with an oxide layer of 75% Rb and 25% Ti", "family": "dipole layers between amorphous silica and largely crystalline hafnia", "design": {"dopant": "Ti", "codopant": "Rb", "share": 75}, "added_cations_1e14_per_cm2": {"Rb": 5.44, "Ti": 1.81}, "method": "Learned potentials made this structure. NEP89 quenched the two films, and PET-MAD relaxed them, and then, with every mass set to 25 u, melted the middle of the stack at 5000 K, held it at 3200 K for 4.5 ps, cooled it to 1400 K in 9 ps and then to 100 K, and relaxed it. r²SCAN at 500 eV (PAW, Γ point, dipole correction) then relaxed it for up to 12 steps, towards 0.12 eV/Å. Atoms tagged 0 stayed where the potentials put them, and those tagged 2 moved as one body. The undoped stacks' and crystalline oxides' values were calculated beforehand in the DFT code, with the same PAW files. A threshold shift is the vacuum step of a blank, which is the same stack with a layer of HfO₂, less this stack's.", "check_against_measurements": "This method missed its check: for six elements, differences between mean shifts were 0.32 V off, where 0.25 was allowed and predicting no change gives 0.44. That supports a large change's direction, and not its size. The other quantities are unchecked. No measured shift was compared for Rb. Measured with Ti alone, in other stacks: about +0.25 V for 1 nm of its oxide (Maeng et al., Applied Physics Letters 96, 082905, 2010).", "limits": "There is no silicon channel, gate metal or fixed charge, and the layer was put at the interface by hand. The potentials have no explicit long-range electrostatics. PET-MAD's energies favour large dipoles more than r²SCAN's do, so it probably exaggerates differences between layers. The slab's free faces can set its gap. The melt's height is fixed by an assumed volume for each oxide, which the added thickness mostly repeats.", "note": "This is one small glass. Its step scatters from glass to glass by 0.6 to 1.2 V, depending on the layer, so only the mean of many is a prediction. A state's shares are as the DFT code divides it among the atoms, and another division would give other shares.", "zero_of_the_shifts": "The blank only adds HfO₂ to HfO₂, which should shift nothing, yet its vacuum step lies 0.26 ± 0.05 V from that of the stack with no layer, for an unknown cause. So the zero of these shifts is unsure by about that much, and those from the blank were mostly more negative than the measured ones.", "threshold_shift_of_all_cells_V": {"mean": -1.564, "standard_error": 0.106, "cells": 126, "mean_from_the_stack_with_no_layer": -1.302}, "r2SCAN": {"vacuum_step_hafnia_less_silica_eV": 0.856, "slab_gap_eV": 3.092, "highest_filled_state_shares": {"O": 0.95, "Si": 0.0, "Hf": 0.04, "Ti": 0.0, "Rb": 0.01}, "lowest_empty_state_shares": {"O": 0.71, "Si": 0.26, "Hf": 0.0, "Ti": 0.0, "Rb": 0.02}, "threshold_shift_V": -2.349, "largest_force_left_eV_per_angstrom": 0.256, "dopants": {"Rb": {"effective_coordination_number": 5.18, "oxygen_bond_angstrom": 2.834, "share_of_its_oxygens_on_Si": 0.41, "share_of_its_oxygens_on_Hf": 0.55}, "Ti": {"effective_coordination_number": 4.15, "oxygen_bond_angstrom": 1.867, "share_of_its_oxygens_on_Si": 0.11, "share_of_its_oxygens_on_Hf": 0.78}}, "Si_O_Si_bridges": 47, "oxygens_on_one_Si": 2, "O_O_bonds": 0}, "HSE06_on_that_structure": {"vacuum_step_hafnia_less_silica_eV": 0.771, "slab_gap_eV": 4.057}, "structure_from_the_learned_potentials": {"cell_angstrom": [10.5, 10.5, 29.0], "elements": "O Si Si O O Si Si O O Si O O Si O O O O O Si O O O O O O O O O Si O O Si O O O Si Si O O O Si O O O Si O O Si O O Si Si Si O Si O O O O Si O O Si Si Si O Si Si O O O O Hf Hf O Hf Hf O O O Hf Hf O O O O O O O O O O Hf O O O Hf Hf Hf O O O O O O Hf O Hf O O O O O O O O O Hf Hf Hf O O O Hf O O O Hf O O Hf Hf Hf O O Hf O O Hf O O Hf O Hf Ti Rb O Rb Rb Ti O Rb O O O O O Rb Rb", "tags": "100010111110100100110000101010101110111100001000010111000110101000100110121112112212122212122221121221112221121211222221211111121211212222111122111111111111111", "positions_angstrom": [[10.331, 0.044, 10.021], [2.773, 7.508, 6.043], [5.548, 6.995, 6.847], [3.584, 1.217, 7.788], [2.47, 2.149, 9.913], [3.217, 6.475, 8.554], [10.338, 5.016, 10.538], [2.701, 2.875, 12.387], [3.9, 10.43, 10.188], [4.357, 10.076, 11.716], [8.257, 2.534, 9.167], [2.497, 7.604, 7.643], [2.211, 1.485, 13.157], [8.548, 8.969, 5.885], [0.393, 4.509, 6.622], [10.437, 8.939, 12.156], [6.854, 7.806, 7.359], [10.115, 5.268, 8.985], [3.758, 1.314, 9.365], [4.321, 8.482, 11.867], [9.142, 8.653, 8.456], [6.147, 5.694, 6.086], [2.276, 0.732, 5.656], [8.913, 0.657, 7.423], [1.284, 4.378, 10.834], [10.33, 0.14, 5.278], [0.795, 0.937, 12.431], [8.212, 4.478, 7.329], [10.226, 10.48, 11.663], [4.796, 1.503, 5.506], [9.125, 4.104, 11.128], [2.027, 4.667, 6.576], [3.145, 6.801, 10.118], [8.664, 0.194, 12.106], [5.131, 2.127, 9.734], [0.05, 9.358, 8.876], [5.281, 3.737, 9.515], [3.385, 0.348, 12.783], [5.938, 10.489, 12.007], [1.953, 7.424, 12.222], [6.69, 4.342, 6.786], [7.545, 0.778, 5.162], [4.416, 7.71, 5.891], [2.776, 3.269, 6.166], [7.284, 0.619, 11.352], [5.593, 3.934, 7.929], [2.401, 5.958, 5.608], [9.656, 5.201, 7.437], [9.346, 6.672, 6.826], [7.288, 2.227, 11.591], [8.824, 0.057, 5.89], [2.616, 3.457, 10.868], [0.662, 7.753, 11.321], [0.843, 8.243, 9.788], [1.202, 10.078, 5.983], [2.55, 5.073, 8.064], [4.798, 6.534, 8.208], [10.213, 6.419, 11.353], [3.929, 4.252, 10.264], [6.364, 1.635, 5.919], [6.606, 4.323, 10.28], [6.475, 1.238, 7.501], [7.855, 3.304, 10.536], [3.366, 1.736, 6.273], [7.773, 1.135, 8.485], [0.888, 9.844, 7.574], [3.49, 7.048, 11.714], [8.456, 7.984, 7.151], [6.737, 3.186, 5.674], [4.179, 5.935, 12.55], [7.39, 0.21, 9.774], [1.851, 8.677, 5.39], [4.448, 2.806, 19.702], [4.579, 2.125, 23.412], [7.842, 4.361, 15.095], [8.097, 3.264, 19.788], [0.972, 8.476, 19.664], [2.828, 0.976, 23.836], [9.795, 4.516, 20.198], [6.847, 1.683, 16.691], [2.826, 10.042, 22.309], [6.331, 10.04, 22.307], [5.238, 9.378, 17.856], [4.578, 3.378, 21.83], [4.136, 6.844, 18.646], [6.331, 8.668, 23.777], [9.829, 8.667, 23.788], [8.089, 8.63, 21.826], [1.358, 6.754, 18.574], [2.826, 6.229, 23.837], [8.113, 9.848, 18.21], [4.579, 0.653, 22.021], [9.826, 4.787, 22.313], [8.078, 5.905, 22.017], [6.329, 0.976, 23.835], [2.705, 4.494, 20.088], [8.055, 8.388, 19.657], [4.578, 7.375, 23.409], [4.692, 8.612, 19.62], [1.07, 8.629, 21.826], [8.081, 3.38, 21.828], [9.883, 9.794, 20.168], [0.699, 9.4, 17.913], [6.503, 2.035, 19.741], [1.077, 0.656, 22.02], [2.825, 4.788, 22.315], [4.577, 5.902, 22.022], [1.075, 2.928, 19.742], [6.54, 4.62, 20.141], [6.33, 3.417, 23.783], [2.705, 1.938, 20.146], [8.08, 0.656, 22.017], [1.194, 1.737, 17.828], [0.915, 4.216, 18.158], [1.077, 3.378, 21.833], [2.824, 8.668, 23.777], [6.328, 6.227, 23.836], [8.08, 2.123, 23.411], [6.328, 4.789, 22.312], [6.002, 5.871, 18.568], [4.579, 8.628, 21.826], [9.399, 1.017, 16.427], [2.818, 9.312, 20.064], [9.949, 0.403, 18.21], [6.291, 7.367, 19.957], [9.698, 1.945, 19.573], [8.419, 4.007, 17.908], [8.08, 7.375, 23.408], [9.771, 7.285, 19.87], [9.824, 3.415, 23.787], [2.779, 5.302, 18.222], [8.44, 2.847, 16.269], [1.075, 7.376, 23.41], [4.608, 4.278, 18.315], [9.825, 6.224, 23.838], [9.828, 10.037, 22.311], [9.828, 0.972, 23.838], [1.076, 5.904, 22.022], [6.262, 0.58, 18.302], [9.811, 6.129, 16.491], [6.159, 5.952, 16.595], [9.935, 5.789, 18.452], [2.828, 3.418, 23.788], [1.077, 2.122, 23.415], [7.948, 6.044, 16.007], [10.246, 8.733, 15.352], [2.099, 1.776, 14.726], [6.927, 6.351, 12.486], [2.968, 10.336, 16.745], [1.396, 2.93, 16.401], [4.482, 1.438, 18.284], [0.693, 5.372, 14.109], [2.588, 4.35, 16.354], [6.308, 9.881, 20.186], [7.985, 6.713, 18.224], [7.951, 7.302, 14.802], [10.393, 3.355, 15.652], [6.674, 9.584, 15.28], [4.915, 4.101, 14.934]]}, "structure_after_r2SCAN": {"cell_angstrom": [10.5, 10.5, 29.0], "elements": "O Si Si O O Si Si O O Si O O Si O O O O O Si O O O O O O O O O Si O O Si O O O Si Si O O O Si O O O Si O O Si O O Si Si Si O Si O O O O Si O O Si Si Si O Si Si O O O O Hf Hf O Hf Hf O O O Hf Hf O O O O O O O O O O Hf O O O Hf Hf Hf O O O O O O Hf O Hf O O O O O O O O O Hf Hf Hf O O O Hf O O O Hf O O Hf Hf Hf O O Hf O O Hf O O Hf O Hf Ti Rb O Rb Rb Ti O Rb O O O O O Rb Rb", "tags": "100010111110100100110000101010101110111100001000010111000110101000100110121112112212122212122221121221112221121211222221211111121211212222111122111111111111111", "positions_angstrom": [[10.336, 0.046, 9.99], [2.773, 7.508, 6.043], [5.548, 6.995, 6.847], [3.584, 1.217, 7.788], [2.587, 1.916, 9.986], [3.217, 6.475, 8.554], [10.403, 4.923, 10.522], [2.748, 2.711, 12.392], [4.168, 10.227, 9.976], [4.536, 9.869, 11.531], [8.256, 2.536, 9.145], [2.497, 7.604, 7.643], [2.355, 1.209, 13.006], [8.548, 8.969, 5.885], [0.393, 4.509, 6.622], [10.273, 8.843, 12.028], [6.854, 7.806, 7.359], [10.115, 5.268, 8.985], [3.883, 1.182, 9.346], [4.535, 8.278, 11.746], [9.142, 8.653, 8.456], [6.147, 5.694, 6.086], [2.276, 0.732, 5.656], [8.913, 0.657, 7.423], [1.279, 4.114, 10.722], [10.33, 0.14, 5.278], [0.894, 0.768, 12.36], [8.212, 4.478, 7.329], [10.234, 10.419, 11.632], [4.796, 1.503, 5.506], [9.146, 4.075, 11.102], [2.027, 4.667, 6.576], [3.092, 6.723, 10.114], [8.728, 0.28, 12.106], [5.212, 2.062, 9.701], [0.05, 9.358, 8.876], [5.297, 3.678, 9.51], [3.48, 0.144, 12.464], [6.045, 10.372, 11.948], [2.028, 7.752, 12.144], [6.69, 4.342, 6.786], [7.545, 0.778, 5.162], [4.416, 7.71, 5.891], [2.776, 3.269, 6.166], [7.344, 0.607, 11.34], [5.593, 3.934, 7.929], [2.401, 5.958, 5.608], [9.656, 5.201, 7.437], [9.346, 6.672, 6.826], [7.26, 2.217, 11.56], [8.824, 0.057, 5.89], [2.65, 3.28, 10.87], [0.688, 7.751, 11.269], [0.848, 8.219, 9.725], [1.202, 10.078, 5.983], [2.55, 5.073, 8.064], [4.798, 6.534, 8.208], [10.488, 6.295, 11.36], [3.93, 4.132, 10.26], [6.364, 1.635, 5.919], [6.606, 4.298, 10.262], [6.475, 1.238, 7.501], [7.869, 3.298, 10.527], [3.366, 1.736, 6.273], [7.773, 1.135, 8.485], [0.888, 9.844, 7.574], [3.444, 7.036, 11.695], [8.456, 7.984, 7.151], [6.737, 3.186, 5.674], [3.764, 5.821, 12.6], [7.445, 0.194, 9.759], [1.851, 8.677, 5.39], [4.77, 2.033, 19.219], [4.848, 1.322, 22.929], [8.056, 3.494, 14.645], [8.384, 2.461, 19.313], [1.233, 7.707, 19.198], [3.097, 0.174, 23.353], [10.039, 3.742, 19.716], [7.201, 0.803, 16.175], [3.095, 9.24, 21.826], [6.6, 9.238, 21.824], [5.46, 8.615, 17.376], [4.848, 2.575, 21.347], [4.416, 6.088, 18.161], [6.6, 7.865, 23.294], [10.098, 7.864, 23.305], [8.359, 7.827, 21.342], [1.616, 5.999, 18.115], [3.096, 5.426, 23.354], [8.394, 9.052, 17.71], [4.848, -0.15, 21.538], [10.095, 3.984, 21.83], [8.347, 5.103, 21.534], [6.599, 0.173, 23.352], [2.974, 3.707, 19.634], [8.319, 7.609, 19.189], [4.847, 6.573, 22.926], [4.954, 7.827, 19.153], [1.34, 7.827, 21.342], [8.35, 2.577, 21.345], [10.142, 9.012, 19.684], [0.958, 8.631, 17.445], [6.798, 1.216, 19.24], [1.347, -0.146, 21.537], [3.094, 3.986, 21.832], [4.846, 5.1, 21.539], [1.378, 2.124, 19.294], [6.793, 3.803, 19.646], [6.599, 2.615, 23.3], [3.037, 1.151, 19.629], [8.35, -0.146, 21.534], [1.438, 0.995, 17.42], [1.18, 3.456, 17.732], [1.346, 2.576, 21.35], [3.093, 7.866, 23.294], [6.597, 5.425, 23.352], [8.35, 1.32, 22.927], [6.597, 3.987, 21.829], [6.279, 5.091, 18.1], [4.849, 7.825, 21.342], [9.783, 0.232, 15.933], [3.084, 8.531, 19.575], [10.221, -0.367, 17.754], [6.562, 6.582, 19.472], [9.969, 1.155, 19.138], [8.702, 3.166, 17.407], [8.349, 6.573, 22.925], [10.03, 6.515, 19.405], [10.093, 2.613, 23.304], [3.053, 4.581, 17.808], [8.779, 2.022, 15.76], [1.344, 6.574, 22.926], [4.874, 3.524, 17.854], [10.094, 5.421, 23.354], [10.098, 9.235, 21.827], [10.097, 0.17, 23.355], [1.345, 5.101, 21.538], [6.553, -0.227, 17.799], [10.081, 5.365, 16.05], [6.407, 5.131, 16.11], [10.202, 5.02, 18.017], [3.097, 2.615, 23.305], [1.347, 1.32, 22.932], [8.238, 5.191, 15.572], [10.268, 8.055, 14.96], [2.45, 1.237, 14.578], [6.205, 4.896, 13.141], [3.166, 9.604, 16.343], [1.605, 2.313, 16.076], [4.824, 0.765, 17.68], [1.348, 4.967, 13.955], [2.845, 3.724, 15.948], [6.579, 9.088, 19.684], [8.249, 5.897, 17.752], [8.162, 6.417, 14.349], [10.68, 2.678, 15.152], [6.527, 8.43, 14.815], [5.21, 2.478, 15.359]]}, "run_times": ["melt and quench of 2 cells with the learned potential PET-MAD, 64 runs (159 atoms): 2,963 to 5,869 s each on 4 vCPUs (AMD EPYC, Intel Xeon).", "r²SCAN relaxation, 126 runs (159 atoms): 98 to 1,283 s each on 16 vCPUs (AMD EPYC, Intel Xeon).", "HSE06 single point, 4 runs (159 atoms): 597 to 708 s each on 16 vCPUs (AMD EPYC)."]}